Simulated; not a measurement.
{"step": "CF* → C* + F*", "covered_by": "N*, 6 in the cell, or 5.9 a nm²", "face": "Ru(0001)", "about": "Part of a network of reactions for the thermal atomic layer deposition of Ru on itself. The slab was cut from the crystal at rev-vdW-DF2's lattice (a = 2.711, c = 4.276 Å), and is 6.4 Å thick, with its lowest 50% of atoms held. In rev-vdW-DF2's tests of this slab with Cl, CO and an adatom, a finer k-mesh than the energies' moved an energy of adsorption by up to 0.01 eV (0.5%), a wider cell (where the site was the same) by 0.01 eV (0.6%), and more held layers by 0.07 eV (3.3%), where the percentages are of those energies' mean size.", "method": "Plane-wave PAW DFT in our DFT code. rev-vdW-DF2 made the structures and vibrations, from starts that learned potentials proposed, and r²SCAN+rVV10, optB88-vdW and RPBE are single points on those structures. optB88-vdW is close kin to rev-vdW-DF2, so their agreement shows little. RPBE has no dispersion, so it binds large fragments too weakly, to the slab and to each other. A star marks what is adsorbed. Energies are electronic, with no zero-point energy unless they say so. PET-MAD ran with D3 dispersion. The slab is Ru64, with its lowest 32 atoms held, in a cell of 1.02 nm² by 22.5 Å, with a dipole correction. Its k-mesh is 2×2 shifted for structures and 3×3 shifted for energies, which are extrapolated from a Gaussian smearing of 0.2 eV. Each energy had a search for lower electronic states. rev-vdW-DF2's also tested for a magnet, and the other methods have spin only where it found one. In a bond or a structure the slab's atoms are marked (s) and the layer's (l), and z is from the slab's highest atom under the layer alone. Atoms count as bonded within 1.22 times the sum of their covalent radii plus 0.1 Å, and hollows of different stacking aren't told apart. Wavenumbers are with the slab held still, so by the reduced mass the stretch of a bond to one of its atoms is too low, by up to about half where that atom is much the lighter. The layer is held still too, so the stretch of a heavy atom's bond to one of its light atoms can be several times too low. The layer's copies are spectators, and whatever the equation names is added to them. Every structure has that same count, which stay whole on the slab but are arranged anew, and its energy is taken against the layer alone, as its own search arranged it, which needn't be the lowest way. What is added can squeeze the spectators into the rest of a small cell, which can cost more than on a wide face at this coverage. Only a metal atom that is added, bare or in a complex, may bond to spectators, and not if one of its ligands is their like. Any other bond to one counts as another species, and so as another step. Whether such a layer would form, or last at a process's temperature, isn't tested here. Each reactant and product is at its lowest found, in a cell of its own with the whole layer.", "the_layer_alone_in_rev-vdW-DF2": {"copies_by_their_bonds": {"N to 3 Ru": 6}}, "search": "The learned potential PET-MAD began 18 scans and 40 guesses with the bonds half made, tried tops in 112 further arrangements of the spectators, and refined the lowest. DFT tried 3 of its lowest paths, and a lower one may exist. Moves between sites, of the spectators too, are taken to be faster than the step.", "known_errors": ["Against 15 barriers of small molecules on Ru, Rh, Ir and NiAl, derived from measurements (three are those of functionals that match molecular beams, one of them RPBE), the mean absolute error was 0.41 eV (46% of the mean size) in rev-vdW-DF2, 0.50 (55%) in r²SCAN+rVV10, 0.35 (39%) in optB88-vdW and 0.16 (18%) in RPBE. On average rev-vdW-DF2 put the 7 from the gas 0.56 eV (77%) too low, the 5 splittings on the surface 0.29 eV (31%) too low and the 3 recombinations 0.28 eV (22%) too high. In rev-vdW-DF2, 29 differences between them of over 0.2 eV (0.87 on average) were 58% off, and 86% had the right sign. So rev-vdW-DF2 missed our pass mark (0.2 eV and 25%, with differences under 50% off and 85% right in sign). RPBE met it. Trends between faces are barely tested. No measured case had a halogen, a precursor or a large ligand, or was on Mo or a silicide.", "That check is of clean faces. Among spectators only two values were checked, water's binding among O on Ru and CO's barrier to burning among O on Rh (with 0.44 of a layer, against the measured 0.5), and the mean absolute error was 0.18 eV (20% of the mean size) in rev-vdW-DF2, 0.33 (37%) in r²SCAN+rVV10, 0.18 (21%) in optB88-vdW and 0.27 (30%) in RPBE. These are too few for a pass.", "A lower arrangement may exist. A fragment that is no step's reactant has seldom had such a start.", "Of 161 random states and tops on covered faces, a search twice as long from another seed found one lower by over 0.1 eV for 29 (18%), by 1.12 eV at most, and only a higher one for 25. It found one for 1 of the 2 that had none.", "In 14 random cases with no spin in the narrower cells, VASP's r²SCAN+rVV10 gave the saddles' heights over their two ends within 0.008 eV of this program's on average (1.0% of their mean size), and 0.04 eV at worst."], "outcome": "The top is a saddle that was converged on DFT's forces, with a negative curvature along its mode. DFT relaxations from its two sides gave the structures before and after it. Those could stop at 0.05 eV/Å, so either may be a shelf and no true minimum.", "top_above_the_reactants_eV": {"covered": {"rev-vdW-DF2": 1.55, "r²SCAN+rVV10": 1.56, "optB88-vdW": 1.51, "RPBE": 1.68, "range": "0.17 eV, 11% of their mean size (0.05 eV without RPBE)"}, "clean": {"rev-vdW-DF2": 0.97, "r²SCAN+rVV10": 0.96, "optB88-vdW": 0.95, "RPBE": 1.04}}, "top_above_the_products_eV": {"covered": {"rev-vdW-DF2": 1.08, "r²SCAN+rVV10": 1.19, "optB88-vdW": 1.1, "RPBE": 1.09, "range": "0.11 eV, 10% of their mean size (0.11 eV without RPBE)"}, "clean": {"rev-vdW-DF2": 1.3, "r²SCAN+rVV10": 1.49, "optB88-vdW": 1.32, "RPBE": 1.22}}, "reaction_energy_eV": {"covered": {"rev-vdW-DF2": 0.46, "r²SCAN+rVV10": 0.37, "optB88-vdW": 0.42, "RPBE": 0.59, "range": "0.22 eV, 48% of their mean size (0.09 eV without RPBE)", "signs": "agree"}, "clean": {"rev-vdW-DF2": -0.33, "r²SCAN+rVV10": -0.53, "optB88-vdW": -0.36, "RPBE": -0.17}}, "rise_of_the_top_from_the_clean_face_eV": {"rev-vdW-DF2": 1.1, "r²SCAN+rVV10": 1.19, "optB88-vdW": 1.11, "RPBE": 1.16, "range": "0.09 eV, 8% of their mean size (0.09 eV without RPBE)", "signs": "agree"}, "rates": {"about": "By transition-state theory, at kT/h over the highest in free energy of the top and the two sides, with no tunnelling, diffusion or count of equivalent paths. Where two fragments meet, a constant is per site, and is to be multiplied by both coverages. The adsorbate's atoms vibrate harmonically on a rigid slab, with imaginary modes and those under 50 cm⁻¹ raised to that, which understates the entropy of what is loosely bound. They leave out the layer's own vibrations and the entropy of its arrangements.", "°C": [200, 300, 400], "forward": {"rev-vdW-DF2_zero_point_change_to_the_top_eV": -0.04, "rev-vdW-DF2_prefactor_over_the_top_at_300_°C_per_s": "4.8e+12", "log10_rate_constant_per_s": {"rev-vdW-DF2": [-3.4, -0.6, 1.4], "r²SCAN+rVV10": [-3.6, -0.7, 1.3], "optB88-vdW": [-3.1, -0.3, 1.6], "RPBE": [-4.9, -1.8, 0.4], "range": [1.8, 1.5, 1.2], "range_without_RPBE": [0.5, 0.4, 0.3]}}, "backward": {"rev-vdW-DF2_zero_point_change_to_the_top_eV": -0.01, "rev-vdW-DF2_prefactor_over_the_top_at_300_°C_per_s": "3.1e+12", "log10_rate_constant_per_s": {"rev-vdW-DF2": [1.0, 3.1, 4.5], "r²SCAN+rVV10": [-0.1, 2.1, 3.7], "optB88-vdW": [0.9, 2.9, 4.4], "RPBE": [1.0, 3.0, 4.4], "range": [1.1, 1.0, 0.8], "range_without_RPBE": [1.1, 1.0, 0.8]}}}, "in_rev-vdW-DF2": {"apart": {"CF*": "C to 3 Ru", "C*": "C to 3 Ru", "F*": "F to 1 Ru"}, "along_the_path": {"before": {"eV_against_the_top_on_the_structures_mesh": -1.42, "parting_C1–F2_Å": 1.32, "bonded": "C to 3 Ru"}, "top": {"eV_against_the_top_on_the_structures_mesh": 0.0, "parting_C1–F2_Å": 1.94, "bonded": "C to 3 Ru; F to 1 Ru"}, "after": {"eV_against_the_top_on_the_structures_mesh": -0.51, "parting_C1–F2_Å": 2.81, "bonded": "C to 3 Ru; F to 3 Ru"}}, "at_the_top": {"bonds_to_the_slab_Å": {"C1–Ru(s)": [1.9, 1.9, 1.98], "F2–Ru(s)": [2.09]}, "bader_charge_e": -0.82, "bader_charges_e": {"C1": -0.3, "F2": -0.53}, "work_function_eV": {"the_layer_alone": 5.84, "with_it": 6.24}, "wavenumbers_cm-1": "203i 113 357 465 531 630", "to_the_nearest_spectators_Å": ["C1–N(l) 2.83", "C1–N(l) 2.90", "C1–N(l) 2.98"], "structure_Å": "C1 0.00 0.00 1.04; F2 1.43 -0.84 2.03; Ru(s) -1.35 -0.82 -0.01; Ru(s) 1.44 -0.81 -0.06; Ru(s) 0.06 1.63 0.08; N(l) -1.44 -2.44 1.06; N(l) -1.48 2.50 1.05; N(l) 1.61 2.50 1.06"}}, "run_times": ["a search for a fragment's layers with the learned potential PET-MAD (84 atoms): 798 s on 16 vCPUs (AMD EPYC).", "anneals by molecular dynamics, and relaxations with a learned potential, and not DFT (70 atoms): 89 s on one shared H100.", "relaxations with a learned potential, and not DFT (70 atoms): 1 s on one shared H100.", "rev-vdW-DF2 relaxation of a slab in our DFT code, 5 runs (70 atoms): 25 to 80 s each on 16 vCPUs (AMD EPYC, Intel Xeon).", "rev-vdW-DF2 single point on a slab in our DFT code, with a search for lower electronic states, 3 runs (70 to 72 atoms): 19 to 331 s each on 16 vCPUs (AMD EPYC, Intel Xeon).", "a search for a fragment's poses with the learned potential PET-MAD (66 atoms): 80 s on 16 vCPUs (AMD EPYC).", "a search for a step's saddles with the learned potential PET-MAD, 2 runs (66 to 72 atoms): 554 to 591 s each on 16 vCPUs (AMD EPYC).", "a search for a fragment's poses among spectators with the learned potential PET-MAD (72 atoms): 174 s on 16 vCPUs (AMD EPYC).", "rev-vdW-DF2 search for a saddle and its ends in our DFT code, with the learned potential PET-MAD choosing the steps (72 atoms): 724 s on 16 vCPUs (Intel Xeon).", "r²SCAN+rVV10 single point on a slab in our DFT code, with a search for lower electronic states, 2 runs (70 to 72 atoms): 133 to 214 s each on 16 vCPUs (AMD EPYC).", "optB88-vdW single point on a slab in our DFT code, with a search for lower electronic states, 2 runs (70 to 72 atoms): 35 to 66 s each on 16 vCPUs (AMD EPYC).", "RPBE single point on a slab in our DFT code, with a search for lower electronic states, 2 runs (70 to 72 atoms): 33 to 53 s each on 16 vCPUs (AMD EPYC).", "rev-vdW-DF2 force constants of an adsorbate by finite differences in our DFT code (72 atoms): 189 s on 16 vCPUs (AMD EPYC)."]}